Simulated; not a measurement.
{"formula": "MgPt2Zn5", "space_group": "Immm", "property": "plasma frequency and Fermi velocity", "method": {"name": "r²SCAN", "program": "The DFT code and BoltzTraP2 26.3.1", "known_error": "In our tests on 28 metals, its plasma frequencies missed the measured ones by 13% in the median and were mostly too high, most of all in the magnets Fe and FeSn, at 1.7 and 2.6 times the measured."}, "notes": ["BoltzTraP2 interpolated the bands from 4780 irreducible k-points. The sums over the Fermi surface are at 300 K, without spin–orbit coupling. The plasma frequency is Drude's, unscreened. All electrons are taken to have one mean free path λ, which isn't calculated. Correlations that make electrons heavier are left out."], "structure": {"cell": {"a": 4.236, "b": 7.629, "c": 8.01}, "sites": [["Mg", "2a", 0, 0, 0], ["Pt", "4j", 0.5, 0, 0.192], ["Zn", "2d", 0.5, 0, 0.5], ["Zn", "8l", 0, 0.169, 0.3281]], "relaxed_in": "r²SCAN", "starting_structure": "a calculated one from the Alexandria database"}, "values": {"plasma_frequency_eV": 6.06, "rms_fermi_velocity_1e5_m_per_s": 8.78, "resistivity_times_mean_free_path_1e-16_ohm_m2": 12.7, "lowest_plasma_frequency_eV": 4.93, "highest_plasma_frequency_eV": 7.11, "resistivity_times_mean_free_path_along_best_axis_1e-16_ohm_m2": 9.49, "resistivity_times_mean_free_path_along_worst_axis_1e-16_ohm_m2": 17.4}, "ground_state": {"method": "r²SCAN", "program": "dft", "energy_above_hull_meV_per_atom": 99, "magnetic_order": "none"}, "notes_on_the_results": {"notes": ["The plasma frequency is 7.11 eV along a, 5.93 along b and 4.93 along c, with a root mean square of 6.06. On their own k-mesh, these sums have 0.29 states per eV and atom at the Fermi level.", "The resistivity times λ is 9.49 × 10⁻¹⁶ Ω m² along a, 13.5 along b and 17.4 along c, with a harmonic mean of 12.7."]}, "run_times": {"this_property": ["r²SCAN single point with band energies (8 atoms, 375 k-points, bands at 98 k-points): 15 s on 4 vCPUs (AMD EPYC).", "r²SCAN single point with band energies, 10 runs (8 atoms, 375 k-points): from 10 s (bands at 645 k-points) to 22 s (bands at 1,840 k-points) on 16 vCPUs, summing to 2.4 min.", "BoltzTraP2, band interpolation and Boltzmann transport, 4 runs (8 atoms, 4 bands): from 8 s (265 irreducible k-points) to 22 s (1,840 irreducible k-points) on 4 vCPUs (Intel Xeon), summing to 51 s.", "BoltzTraP2, band interpolation and Boltzmann transport (8 atoms, 4 bands, 4,780 irreducible k-points): 78 s on 32 vCPUs (Intel Xeon).", "Together these used 84 vCPU-minutes."]}}